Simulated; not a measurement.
{"formula": "Zr3TiIn", "space_group": "Cmcm", "property": "orbital make-up of the electronic states", "method": {"name": "r²SCAN, with Löwdin's projections of the states", "program": "our DFT code", "known_error": "In our tests on 61 crystals, our DFT code and VASP agreed within 0.05 eV on a centre and 1 point on a share nine times in ten, but another choice of orbitals often changes a share by 10 to 60% of itself, and typically moves a centre by 0.1 eV, or by 0.3 for an early metal's d and 0.7 for a metal's p."}, "notes": ["Our DFT code projects the states on free atoms' orbitals, made orthogonal by Löwdin's method, and our own script averages over energy, so counts and shares are approximate.", "A shell's centre is the mean energy of the middle 80% of its filled states, over all its element's atoms, and its marks are the means around their 10% and 90% points. Its count includes its share of the bonds, so a formally empty shell has one too.", "Energies are from the Fermi level, and states are counted down to −17 eV. A shell may have gaps between its marks, so its centre is a mean and needn't be a level. Weight in a distant band can pull a mark far out, and the centre too.", "Densities of states are of both spins, and are converged to about 5%, except beside narrow peaks and in dips. Those at the Fermi level are averaged over about 0.1 eV, so beside a steep edge they take in its tail.", "The rest of the states lies in shells that aren't named, such as most elements' outer s, or in no orbital, as between the atoms. Most metals' empty p shells aren't projected on, so their neighbours' counts and shares take in part of that weight.", "These states are calculated without spin–orbit coupling, which would split In 5p."], "values": {"filled_shells": {"Zr 4d": {"electrons_per_atom": 3.1, "centre_eV": -1.37, "lower_mark_eV": -3.3, "upper_mark_eV": -0.3}, "Ti 3d": {"electrons_per_atom": 2.8, "centre_eV": -1.13, "lower_mark_eV": -2.3, "upper_mark_eV": -0.3}, "In 5s": {"electrons_per_atom": 1.1, "centre_eV": -5.93, "lower_mark_eV": -7.3, "upper_mark_eV": -3.2}, "In 5p": {"electrons_per_atom": 2.4, "centre_eV": -2.14, "lower_mark_eV": -4.7, "upper_mark_eV": -0.5}}, "states_at_the_fermi_level_per_eV_per_atom": 0.95, "mean_states_per_eV_per_atom_in_ranges_from_the_fermi_level": {"−1.5 to 0 eV": 1.23, "−0.3 to 0 eV": 1.03, "0 to 0.3 eV": 0.86, "0 to 1.5 eV": 1.09}, "shares_at_the_fermi_level_percent": {"Zr 4d": 64, "Ti 3d": 18, "In 5p": 6, "the rest": 11}, "states_at_the_fermi_level_per_eV_per_atom_of_its_element": {"Zr 4d": 1.02, "Ti 3d": 0.84, "In 5s": 0.022, "In 5p": 0.29}}, "structure": {"cell": {"a": 4.204, "b": 23.288, "c": 4.424}, "sites": [["Zr", "4c", 0, 0.0493, 0.25], ["Zr", "4c", 0, 0.6595, 0.25], ["Zr", "4c", 0, 0.8429, 0.25], ["Ti", "4c", 0, 0.2515, 0.25], ["In", "4c", 0, 0.4441, 0.25]], "relaxed_in": "r²SCAN", "starting_structure": "a calculated one from the Alexandria database"}, "ground_state": {"method": "r²SCAN", "program": "our DFT code", "energy_above_hull_meV_per_atom": 73, "magnetic_order": "none"}, "notes_on_the_results": {"notes": ["Within 1.5 eV of the Fermi level the density of states, per eV and atom and averaged over about 0.1 eV, is highest (1.50) at +1.40 eV. Within 1.5 eV of the Fermi level it is lowest (0.80) at +0.15 eV."]}, "run_times": {"this_property": ["Our DFT code, r²SCAN single point with density of states (10 atoms, 648 k-points, 3,840-point k-mesh for the density of states): 56 s on 16 vCPUs (AMD EPYC)."]}}